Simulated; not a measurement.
{"formula": "C11H18N4O5SZn", "space_group": "P-1", "property": "electric field gradients and quadrupole couplings", "method": {"name": "r²SCAN+rVV10", "program": "dft", "known_error": "In our tests on 74 crystals, 83 quadrupole couplings of various elements lay typically 10% from the measured ones, and within 25% four times in five, though small ones can be far off."}, "notes": ["The gradients are for atoms at rest. Vzz is the tensor's principal value of largest size. A coupling is the size of eQVzz/h, for the isotope's tabulated quadrupole moment Q (Stone, IAEA, INDC(NDS)-0833, 2021). A site's number counts its element's sites in the structure's order.", "Our tests had no ²H, and no ¹⁴N in a molecule. Where water or a CH₃, NH₃ or NH₄ group turns, a measured coupling is an average, and can be far smaller.", "The remaining notes are on the crystal's structure and ground state.", "The gap in r²SCAN+rVV10 is typically 20 to 30% too narrow, by our tests."], "caution": "Some of these results are doubtful; see the notes after them.", "values": {"sites": {"N1": {"Vzz_1e21_V_per_m2": 6.45, "asymmetry": 0.95, "Vzz_axis": "towards a neighbouring N", "isotope": "14N", "quadrupole_coupling_size_MHz": 3.19, "highest_NQR_line_MHz": 3.15}, "N2": {"Vzz_1e21_V_per_m2": 6.38, "asymmetry": 0.94, "Vzz_axis": "towards a neighbouring N", "isotope": "14N", "quadrupole_coupling_size_MHz": 3.15, "highest_NQR_line_MHz": 3.11}, "N3": {"Vzz_1e21_V_per_m2": 7.6, "asymmetry": 0.22, "Vzz_axis": "at 56° to its shortest bond (to C)", "isotope": "14N", "quadrupole_coupling_size_MHz": 3.76, "highest_NQR_line_MHz": 3.02}, "N4": {"Vzz_1e21_V_per_m2": 7.7, "asymmetry": 0.14, "Vzz_axis": "at 57° to its shortest bond (to C)", "isotope": "14N", "quadrupole_coupling_size_MHz": 3.81, "highest_NQR_line_MHz": 2.99}, "H1": {"Vzz_1e21_V_per_m2": 2.67, "asymmetry": 0.03, "isotope": "2H", "quadrupole_coupling_size_MHz": 0.184, "highest_NQR_line_MHz": 0.14}, "H2": {"Vzz_1e21_V_per_m2": 3.27, "asymmetry": 0.12, "isotope": "2H", "quadrupole_coupling_size_MHz": 0.226, "highest_NQR_line_MHz": 0.176}, "H3": {"Vzz_1e21_V_per_m2": 2.76, "asymmetry": 0.17, "isotope": "2H", "quadrupole_coupling_size_MHz": 0.191, "highest_NQR_line_MHz": 0.151}, "H4": {"Vzz_1e21_V_per_m2": 2.8, "asymmetry": 0.03, "isotope": "2H", "quadrupole_coupling_size_MHz": 0.193, "highest_NQR_line_MHz": 0.147}, "H5": {"Vzz_1e21_V_per_m2": 3.56, "asymmetry": 0.1, "isotope": "2H", "quadrupole_coupling_size_MHz": 0.246, "highest_NQR_line_MHz": 0.191}, "H6": {"Vzz_1e21_V_per_m2": 2.68, "asymmetry": 0.03, "isotope": "2H", "quadrupole_coupling_size_MHz": 0.185, "highest_NQR_line_MHz": 0.14}, "H7": {"Vzz_1e21_V_per_m2": 2.8, "asymmetry": 0.03, "isotope": "2H", "quadrupole_coupling_size_MHz": 0.193, "highest_NQR_line_MHz": 0.147}, "H8": {"Vzz_1e21_V_per_m2": 2.72, "asymmetry": 0.18, "isotope": "2H", "quadrupole_coupling_size_MHz": 0.188, "highest_NQR_line_MHz": 0.149}, "H9": {"Vzz_1e21_V_per_m2": 2.8, "asymmetry": 0.05, "isotope": "2H", "quadrupole_coupling_size_MHz": 0.193, "highest_NQR_line_MHz": 0.147}, "H10": {"Vzz_1e21_V_per_m2": 2.69, "asymmetry": 0.03, "isotope": "2H", "quadrupole_coupling_size_MHz": 0.186, "highest_NQR_line_MHz": 0.141}, "H11": {"Vzz_1e21_V_per_m2": 2.81, "asymmetry": 0.04, "isotope": "2H", "quadrupole_coupling_size_MHz": 0.194, "highest_NQR_line_MHz": 0.148}, "H12": {"Vzz_1e21_V_per_m2": 2.7, "asymmetry": 0.03, "isotope": "2H", "quadrupole_coupling_size_MHz": 0.187, "highest_NQR_line_MHz": 0.141}, "H13": {"Vzz_1e21_V_per_m2": 2.75, "asymmetry": 0.02, "isotope": "2H", "quadrupole_coupling_size_MHz": 0.19, "highest_NQR_line_MHz": 0.143}, "H14": {"Vzz_1e21_V_per_m2": 2.79, "asymmetry": 0.03, "isotope": "2H", "quadrupole_coupling_size_MHz": 0.193, "highest_NQR_line_MHz": 0.146}, "H15": {"Vzz_1e21_V_per_m2": 2.79, "asymmetry": 0.03, "isotope": "2H", "quadrupole_coupling_size_MHz": 0.193, "highest_NQR_line_MHz": 0.146}, "H16": {"Vzz_1e21_V_per_m2": 2.76, "asymmetry": 0.03, "isotope": "2H", "quadrupole_coupling_size_MHz": 0.191, "highest_NQR_line_MHz": 0.144}, "H17": {"Vzz_1e21_V_per_m2": 2.72, "asymmetry": 0.03, "isotope": "2H", "quadrupole_coupling_size_MHz": 0.188, "highest_NQR_line_MHz": 0.142}, "H18": {"Vzz_1e21_V_per_m2": 2.78, "asymmetry": 0.04, "isotope": "2H", "quadrupole_coupling_size_MHz": 0.192, "highest_NQR_line_MHz": 0.146}, "Zn": {"Vzz_1e21_V_per_m2": 6.16, "asymmetry": 0.62, "isotope": "67Zn", "quadrupole_coupling_size_MHz": 18.2, "highest_NQR_line_MHz": 5.12}, "C1": {"Vzz_1e21_V_per_m2": -2.41, "asymmetry": 0.37}, "C2": {"Vzz_1e21_V_per_m2": -2.4, "asymmetry": 0.33}, "C3": {"Vzz_1e21_V_per_m2": -1.24, "asymmetry": 0.83}, "C4": {"Vzz_1e21_V_per_m2": 1.15, "asymmetry": 0.77}, "C5": {"Vzz_1e21_V_per_m2": 0.91, "asymmetry": 0.14}, "C6": {"Vzz_1e21_V_per_m2": 0.88, "asymmetry": 0.18}, "C7": {"Vzz_1e21_V_per_m2": 1.2, "asymmetry": 0.77}, "C8": {"Vzz_1e21_V_per_m2": -2.03, "asymmetry": 0.71}, "C9": {"Vzz_1e21_V_per_m2": -2.12, "asymmetry": 0.7}, "C10": {"Vzz_1e21_V_per_m2": 0.96, "asymmetry": 0.64}, "C11": {"Vzz_1e21_V_per_m2": 1.1, "asymmetry": 0.65}, "O1": {"Vzz_1e21_V_per_m2": -12.0, "asymmetry": 0.91, "isotope": "17O", "quadrupole_coupling_size_MHz": 7.45, "highest_NQR_line_MHz": 2.0}, "O2": {"Vzz_1e21_V_per_m2": 13.3, "asymmetry": 0.07, "isotope": "17O", "quadrupole_coupling_size_MHz": 8.21, "highest_NQR_line_MHz": 2.46}, "O3": {"Vzz_1e21_V_per_m2": 13.8, "asymmetry": 0.27, "isotope": "17O", "quadrupole_coupling_size_MHz": 8.53, "highest_NQR_line_MHz": 2.52}, "O4": {"Vzz_1e21_V_per_m2": 14.1, "asymmetry": 0.3, "isotope": "17O", "quadrupole_coupling_size_MHz": 8.71, "highest_NQR_line_MHz": 2.57}, "O5": {"Vzz_1e21_V_per_m2": 12.5, "asymmetry": 0.02, "isotope": "17O", "quadrupole_coupling_size_MHz": 7.74, "highest_NQR_line_MHz": 2.32}, "S": {"Vzz_1e21_V_per_m2": -2.54, "asymmetry": 0.67, "isotope": "33S", "quadrupole_coupling_size_MHz": 4.26, "highest_NQR_line_MHz": 2.29}}}, "structure": {"cell": {"a": 8.747, "b": 9.82, "c": 10.079, "alpha": 79.1, "beta": 67.48, "gamma": 64.53}, "sites": [["N", "2i", 0.1099, 0.3948, 0.3486], ["N", "2i", 0.174, 0.8055, 0.8022], ["N", "2i", 0.2691, 0.3887, 0.3435], ["N", "2i", 0.3197, 0.8181, 0.8063], ["H", "2i", 0.0763, 0.1704, 0.772], ["H", "2i", 0.0606, 0.0912, 0.3932], ["H", "2i", 0.0675, 0.3083, 0.392], ["H", "2i", 0.0951, 0.3392, 0.0311], ["H", "2i", 0.1254, 0.8349, 0.49], ["H", "2i", 0.1173, 0.8333, 0.2381], ["H", "2i", 0.1537, 0.4943, 0.7977], ["H", "2i", 0.1534, 0.8105, 0.7071], ["H", "2i", 0.156, 0.1691, 0.1321], ["H", "2i", 0.2118, 0.1659, 0.9441], ["H", "2i", 0.2413, 0.4844, 0.6091], ["H", "2i", 0.2405, 0.32, 0.7167], ["H", "2i", 0.3935, 0.8525, 0.0958], ["H", "2i", 0.4075, 0.6677, 0.2679], ["H", "2i", 0.4408, 0.2938, 0.0222], ["H", "2i", 0.4565, 0.4912, 0.8419], ["H", "2i", 0.4975, 0.8966, 0.9147], ["H", "2i", 0.5005, 0.4878, 0.3452], ["Zn", "2i", 0.4688, 0.1987, 0.3669], ["C", "2i", 0.016, 0.5276, 0.2963], ["C", "2i", 0.0646, 0.7882, 0.9346], ["C", "2i", 0.0707, 0.7725, 0.1922], ["C", "2i", 0.1086, 0.2218, 0.042], ["C", "2i", 0.1202, 0.6135, 0.2535], ["C", "2i", 0.1447, 0.787, 0.0311], ["C", "2i", 0.1644, 0.4405, 0.7069], ["C", "2i", 0.278, 0.5208, 0.285], ["C", "2i", 0.3044, 0.8066, 0.9454], ["C", "2i", 0.4408, 0.5482, 0.2628], ["C", "2i", 0.4461, 0.8158, 0.986], ["O", "2i", 0.0466, 0.8137, 0.5834], ["O", "2i", 0.2461, 0.9268, 0.3439], ["O", "2i", 0.3341, 0.0703, 0.4496], ["O", "2i", 0.4308, 0.7989, 0.49], ["O", "2i", 0.4433, 0.0963, 0.7455], ["S", "2i", 0.3965, 0.9239, 0.38]], "relaxed_in": "r²SCAN+rVV10", "starting_structure": "a measured one from the Crystallography Open Database"}, "ground_state": {"method": "r²SCAN+rVV10", "program": "dft", "energy_above_hull_meV_per_atom": 166, "magnetic_order": "none"}, "notes_on_the_results": {"notes": ["By Löwdin's projections, N1's p orbital along the axis of Vzz holds 1.07 electrons, and the two across it 1.41 each on average; N3's p orbital along the axis of Vzz holds 1.03 electrons, and the two across it 1.46 each on average; N4's p orbital along the axis of Vzz holds 1.03 electrons, and the two across it 1.46 each on average. These counts move charge from anions to cations, so they compare only between sites with like neighbours, and to about 0.03 electron. In our tests such counts followed large changes of a gradient, but not always those of about 10%.", "Where the asymmetry is near 1, Vzz's sign and axis say little."]}, "run_times": {"this_property": ["r²SCAN+rVV10 single point with electric field gradients (80 atoms, 80 k-points): 54 s on 16 vCPUs (AMD EPYC).", "r²SCAN+rVV10 single point (80 atoms, 80 k-points): 91 s on 16 vCPUs (AMD EPYC).", "Together these used 39 vCPU-minutes."]}}